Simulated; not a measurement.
{"formula": "AgFeF5", "space_group": "C2/c", "property": "band gap", "method": {"name": "HSE06, without phonons or spin–orbit coupling", "program": "dft", "known_error": "In our tests on 44 magnetic insulators of 3d metals, HSE06 missed the measured gap, mostly an edge of absorption, by 0.7 eV on average, and was usually too wide."}, "notes": ["Excitations within a partly filled d shell can absorb light far below this gap.", "Coordinates of k are in the reciprocal axes of the conventional cell.", "The remaining notes are on the crystal's structure and ground state.", "r²SCAN+U can choose the wrong magnetic order, or give one to a crystal that really has none."], "values": {"band_gap_eV": 2.95, "gap_type": "indirect", "valence_top_at": "zone-boundary point k = (0.5, 0.5, 0)", "conduction_bottom_at": "zone-boundary point k = (0, 1, 0)", "least_direct_gap_eV": 3.01, "least_direct_gap_at": "zone-boundary point k = (0.5, 0.5, 0)", "sizes_of_the_largest_moments_within_atomic_spheres_μB": {"Fe": 4.07, "Ag": 0.62}}, "structure": {"cell": {"a": 7.322, "b": 7.829, "c": 7.677, "beta": 115.61}, "sites": [["Ag", "4a", 0, 0, 0], ["Fe", "4b", 0, 0.5, 0], ["F", "4e", 0, 0.4649, 0.25], ["F", "8f", 0.0289, 0.2608, 0.9776], ["F", "8f", 0.2086, 0.0273, 0.3774]], "relaxed_in": "r²SCAN+U (U = 2.5 eV on Fe)", "starting_structure": "a calculated one, made by putting other elements into a structure from the Materials Project or the Crystallography Open Database and relaxing it with the learned potential PET-OMat"}, "ground_state": {"method": "r²SCAN+U", "program": "dft", "energy_above_hull_meV_per_atom": 19, "band_gap_eV": 1.21, "magnetic_order": "antiferromagnetic"}, "run_times": {"this_property": ["HSE06 single point with band energies (14 atoms, 45 k-points, bands at 5 k-points, spin-polarised): 48 s on 16 vCPUs (AMD EPYC)."]}}